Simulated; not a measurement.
{"formula": "Fe5Al4Si", "space_group": "P4/mmm", "property": "Bader charges", "method": {"name": "r²SCAN, with Bader's analysis of the density", "program": "our DFT code", "known_error": "In our tests on over 100 crystals, our DFT code's and VASP's mean charges of an element differed by 0.01 e in the median, and by about 0.3 e at most, in perchlorates, where our DFT code's match a calculation with all the electrons."}, "notes": ["Sites are numbered by element in the order of the structure's list, and are given only where an element's atoms differ by 0.05 e or more.", "A Bader charge is not an oxidation state: in a salt it's usually smaller, and in an alloy it also counts how the atoms share the space.", "Our own script averages the atoms' charges, and gives any maximum of the density on a bond between two like atoms of a non-metal or metalloid to those atoms.", "Electrons between the atoms, as in an electride, count as an atom's unless the density has a maximum there.", "The remaining notes are on the crystal's structure and ground state.", "r²SCAN can give a metal moments that are too large, or that the real one lacks, and can choose the wrong order."], "values": {"mean_charges_e": {"Fe": -1.18, "Al": 1.37, "Si": 0.45}, "charges_of_unlike_sites_e": {"Fe1": -0.98, "Fe2": -0.95, "Fe3": -1.52, "Al1": 0.96, "Al2": 1.77}, "mean_basin_volumes_Å3": {"Fe": 15.8, "Al": 8.0, "Si": 9.8}}, "structure": {"cell": {"a": 2.726, "c": 16.249}, "sites": [["Fe", "1a", 0, 0, 0], ["Fe", "2g", 0, 0, 0.219], ["Fe", "2g", 0, 0, 0.4179], ["Al", "2h", 0.5, 0.5, 0.1094], ["Al", "2h", 0.5, 0.5, 0.327], ["Si", "1d", 0.5, 0.5, 0.5]], "relaxed_in": "r²SCAN", "starting_structure": "a calculated one from the Alexandria database"}, "ground_state": {"method": "r²SCAN", "program": "our DFT code", "energy_above_hull_meV_per_atom": null, "magnetic_order": "ferrimagnetic", "kind_of_order_is_decided_in_this_method": null}, "notes_on_the_results": {"notes": ["The remaining notes are on the crystal's structure and ground state.", "The search for the ground state also went on from the structure and moments of another calculation of this crystal, which had ended lower than its usual starts, and whose times aren't counted here. That calculation began from its own structure, in space group P4/mmm, which may have been a measured one.", "Another kind of magnetic order may lie about as low."]}, "run_times": {"this_property": ["Our DFT code, r²SCAN single point with Bader charges (10 atoms, 676 k-points, spin-polarised): 76 s on 4 vCPUs (Intel Xeon)."]}}